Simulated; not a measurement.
{"formula": "Zn2GaAl3", "space_group": "P6_3/mmc", "property": "orbital make-up of the electronic states", "method": {"name": "r²SCAN, with Löwdin's projections of the states", "program": "our DFT code", "known_error": "In our tests on 61 crystals, our DFT code and VASP agreed within 0.05 eV on a centre and 1 point on a share nine times in ten, but another choice of orbitals often changes a share by 10 to 60% of itself, and typically moves a centre by 0.1 eV, or by 0.3 for an early metal's d and 0.7 for a metal's p."}, "notes": ["Our DFT code projects the states on free atoms' orbitals, made orthogonal by Löwdin's method, and our own script averages over energy, so counts and shares are approximate.", "A shell's centre is the mean energy of the middle 80% of its filled states, over all its element's atoms, and its marks are the means around their 10% and 90% points. Its count includes its share of the bonds, so a formally empty shell has one too.", "In our tests against measurement (in arXiv:1505.05245 and arXiv:2007.11150), r²SCAN put the d states of Zn and Cd 1.6 to 3.2 eV too high.", "Energies are from the Fermi level, and states are counted down to −17 eV. A shell may have gaps between its marks, so its centre is a mean and needn't be a level. Weight in a distant band can pull a mark far out, and the centre too.", "Densities of states are of both spins, and are converged to about 5%, except beside narrow peaks and in dips. Those at the Fermi level are averaged over about 0.1 eV, so beside a steep edge they take in its tail."], "caution": "Some of these results are doubtful; see the notes after them.", "structure": {"cell": {"a": 2.832, "c": 26.969}, "sites": [["Zn", "4f", "1/3", "2/3", 0.0819], ["Ga", "2b", 0, 0, 0.25], ["Al", "2a", 0, 0, 0], ["Al", "4f", "1/3", "2/3", 0.6637]], "relaxed_in": "r²SCAN", "starting_structure": "a calculated one from the Alexandria database"}, "values": {"filled_shells": {"Zn 3d": {"electrons_per_atom": 9.9, "centre_eV": -7.97, "lower_mark_eV": -8.4, "upper_mark_eV": -7.5}, "Ga 4s": {"electrons_per_atom": 1.2, "centre_eV": -5.58, "lower_mark_eV": -10.9, "upper_mark_eV": -1.1}, "Ga 4p": {"electrons_per_atom": 2.0, "centre_eV": -4.72, "lower_mark_eV": -9.9, "upper_mark_eV": -0.9}, "Al 3p": {"electrons_per_atom": 2.4, "centre_eV": -4.64, "lower_mark_eV": -9.1, "upper_mark_eV": -1.0}}, "states_at_the_fermi_level_per_eV_per_atom": 0.31, "mean_states_per_eV_per_atom_in_ranges_from_the_fermi_level": {"−1.5 to 0 eV": 0.31, "−0.3 to 0 eV": 0.28, "0 to 0.3 eV": 0.31, "0 to 1.5 eV": 0.35}, "shares_at_the_fermi_level_percent": {"Al 3p": 38, "Ga 4p": 14, "Ga 4s": 6, "Zn 3d": 1, "the rest": 41}, "states_at_the_fermi_level_per_eV_per_atom_of_its_element": {"Zn 3d": 0.012, "Ga 4s": 0.11, "Ga 4p": 0.25, "Al 3p": 0.24}}, "ground_state": {"method": "r²SCAN", "program": "our DFT code", "energy_above_hull_meV_per_atom": 47, "magnetic_order": "none"}, "notes_on_the_results": {"notes": ["Within 1.5 eV of the Fermi level the density of states, per eV and atom and averaged over about 0.1 eV, is highest (0.41) at +1.35 eV. Within 1.5 eV of the Fermi level it is lowest (0.28) at −0.15 eV.", "The rest of the states lies in shells that aren't named, such as most elements' outer s, or in no orbital, as between the atoms. At the Fermi level it is so large that the named shells are a poor description. Most metals' empty p shells aren't projected on, so their neighbours' counts and shares take in part of that weight."]}, "run_times": {"this_property": ["Our DFT code, r²SCAN single point with density of states (12 atoms, 588 k-points, 2,187-point k-mesh for the density of states): 13 s on 16 vCPUs (AMD EPYC)."]}}